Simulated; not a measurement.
{"formula": "K3Na3CuBr8", "space_group": "C2/m", "property": "magnetic ground state among collinear orders", "method": {"name": "r²SCAN+rVV10", "program": "dft", "known_error": "On insulators without a U in our tests, it told rightly whether a magnet has a net moment or is an antiferromagnet in 124 of 135, missed measured ordered moments by 0.4 μB on average, and gave an order to 9 of 22 that really have none. Its competing phases and elements may have used any of our builds. Put on one zero, their energies agreed within 0.13 meV per atom in nine of ten, but about one magnetic run in fifty ended in another state."}, "notes": ["The moments are spins alone, and a site's is that within a sphere whose radius is about 0.4 of its atom's shortest bond.", "A label such as Br3 counts that element's sites, in the structure's order.", "Without a U, the gap in r²SCAN+rVV10 of a compound with moments on an open d shell can be several times too narrow."], "caution": "Some of these results are doubtful; see the notes after them.", "values": {"magnetic_order": "antiferromagnetic", "kind_of_order_is_decided_in_this_method": true, "net_moment_μB_per_formula_unit": 0.0, "site_moments_μB": {"Cu": [0.54, -0.54], "Br3": [0.04, -0.04], "Br1": [0.08, -0.08]}, "list_of_orders": [{"order": "parallel spins", "energy_meV_per_magnetic_atom": 0}, {"order": "spins opposed in none of the Cu–Cu pairs at 8.44 Å and all at 8.88 Å", "energy_meV_per_magnetic_atom": 3.0}, {"order": "the ground state's order (spins opposed in 2/3 of the Cu–Cu pairs at 8.44 Å and 1/3 at 8.88 Å)", "energy_meV_per_magnetic_atom": 9.4}, {"order": "spins opposed in 2/3 of the Cu–Cu pairs at 8.44 Å and half at 8.88 Å", "energy_meV_per_magnetic_atom": 9.8}]}, "structure": {"cell": {"a": 14.567, "b": 8.513, "c": 8.865, "beta": 123.27}, "sites": [["K", "2a", 0, 0, 0], ["K", "4e", 0.25, 0.25, 0], ["Na", "2d", 0, 0.5, 0.5], ["Na", "4f", 0.25, 0.25, 0.5], ["Cu", "2c", 0, 0, 0.5], ["Br", "4i", 0.2006, 0, 0.6868], ["Br", "4i", 0.2594, 0, 0.2785], ["Br", "8j", 0.0092, 0.2337, 0.2926]], "relaxed_in": "r²SCAN+rVV10", "starting_structure": "a calculated one from the Alexandria database"}, "ground_state": {"method": "r²SCAN+rVV10", "program": "dft", "energy_above_hull_meV_per_atom": 52}, "notes_on_the_results": {"notes": ["By their coarse meshes of k-points, the list's energies can be several meV off.", "The crystal's relaxation began in space group R-3m with 15 atoms in the primitive cell, and didn't keep that symmetry.", "Spins are opposed in all of the Cu–Cu pairs at 8.44 Å and in none at 8.51 Å. With its spins parallel, the net moment is 1.00 μB per formula unit, which counts the spin outside the spheres too.", "This is the lowest state found from eight collinear starts. The list's distances and energies, per Cu, are from rougher runs with fewer k-points, on the structure to which parallel spins first relaxed. With the two compared states relaxed and with the full k-points, this state lies 1.5 meV per Cu below parallel spins. The list leaves out further states, from +10.3 up.", "This order ends lower than in the list, after a relaxation that shifts atoms by up to 0.19 Å.", "The starting structure's symmetry leaves electrons in a partly filled degenerate level, which this order's lower symmetry splits. Parallel spins weren't found with the same distortion, so the small difference between the two may hold more than a coupling of the spins."]}}